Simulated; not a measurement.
{"formula": "La5CoPb3", "space_group": "P6_3/mcm", "property": "plasma frequency and Fermi velocity", "method": {"name": "r²SCAN", "program": "The DFT code and BoltzTraP2 26.3.1", "known_error": "In our tests on 28 metals, its plasma frequencies missed the measured ones by 13% in the median and were mostly too high, most of all in the magnets Fe and FeSn, at 1.7 and 2.6 times the measured."}, "notes": ["BoltzTraP2 interpolated the bands from 560 irreducible k-points. The sums over the Fermi surface are at 300 K, without spin–orbit coupling. The plasma frequency is Drude's, unscreened. All electrons are taken to have one mean free path λ, which isn't calculated. Correlations that make electrons heavier are left out.", "These are the figures of the magnetic order that is given, and can change much with that order.", "The remaining notes are on the crystal's structure and ground state.", "r²SCAN puts the magnetic metals Cr, Fe and Co too low in energy beside many of their compounds, so one that has been made can seem unstable, most of all where that element is among its competing phases.", "r²SCAN can give a metal moments that are too large, or that the real one lacks, and can choose the wrong order."], "values": {"plasma_frequency_eV": 1.47, "rms_fermi_velocity_1e5_m_per_s": 2.44, "resistivity_times_mean_free_path_1e-16_ohm_m2": 60.3, "lowest_plasma_frequency_eV": 1.14, "highest_plasma_frequency_eV": 1.98, "resistivity_times_mean_free_path_along_best_axis_1e-16_ohm_m2": 35.5, "resistivity_times_mean_free_path_along_worst_axis_1e-16_ohm_m2": 92.6, "spin_polarisation_of_current_percent": -63}, "structure": {"cell": {"a": 9.647, "c": 7.188}, "sites": [["La", "4d", "1/3", "2/3", 0], ["La", "6g", 0.2336, 0, 0.25], ["Co", "2b", 0, 0, 0], ["Pb", "6g", 0.5955, 0, 0.25]], "relaxed_in": "r²SCAN", "starting_structure": "a calculated one from the Materials Project"}, "ground_state": {"method": "r²SCAN", "program": "dft", "energy_above_hull_meV_per_atom": 81, "magnetic_order": "ferrimagnetic"}, "notes_on_the_results": {"notes": ["The plasma frequency is 1.14 eV in the ab plane and 1.98 along c, with a root mean square of 1.47.", "The resistivity times λ is 92.6 × 10⁻¹⁶ Ω m² in the ab plane and 35.5 along c, with a harmonic mean of 60.3.", "The mean plasma frequency is 0.63 eV for the majority spin and 1.33 eV for the minority spin, which add in squares. In these sums the two spins have 0.06 and 0.39 states per eV and atom, with root-mean-square velocities of 2.94 and 2.36 × 10⁵ m/s. With one relaxation time, the current's spin polarisation is 63%, in favour of the minority spin."]}, "run_times": {"this_property": ["r²SCAN single point with band energies, 10 runs (18 atoms, 336 k-points, spin-polarised): from 62 s (bands at 20 k-points) to 3.5 min (bands at 320 k-points) on 16 vCPUs (AMD EPYC), summing to 24 min.", "BoltzTraP2, band interpolation and Boltzmann transport, 5 runs (18 atoms): from 3 s (22 bands, 20 irreducible k-points) to 10 s (26 bands, 560 irreducible k-points) on 4 vCPUs (AMD EPYC), summing to 26 s.", "Together these used 6.4 vCPU-hours."]}}